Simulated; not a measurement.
{"formula": "VMoO2", "space_group": "Pc", "property": "pair of antisites", "of": {"defect": "Mo and V on each other's sites", "charge": 0}, "method": {"name": "r²SCAN+U (U = 1 eV on V and 2.7 eV on Mo) supercell, relaxed in a fixed cell", "program": "our DFT code", "known_error": "It wasn't checked against measurement; in our tests larger cells changed it by up to 0.52 eV, and may change it by more where the two atoms aren't neighbours or leave their sites."}, "notes": ["Two nearby atoms of unlike elements, from among Mo and V, were exchanged in an antiferromagnetic supercell of 96 atoms that repeats every 10.5 Å, and all atoms were relaxed in the fixed cell.", "This functional tends to spread electrons that may really be localised, with a distortion and a deep level, and no starting structure was made to localise a single one.", "Only the neutral defect was calculated, though in a crystal with a gap a charged one may cost less.", "The remaining notes are on the crystal's structure and ground state.", "In r²SCAN+U, our DFT code puts Mo₂O₃, of which our lists have no measured sample, 0.2 eV per Mo below a mixture of Mo and MoO₂, with the metal at its fitted energy. VASP, whose U acts on other orbitals, puts it 0.1 eV above. So the energy of a reaction in which trivalent Mo changes its valence is unsure by a few tenths of an eV per Mo, which can bear on the energy above the hull.", "The gap in r²SCAN+U may be too narrow, but a U on Mo or W can also open a gap in a crystal that is really a metal.", "r²SCAN+U can choose the wrong magnetic order, or give one to a crystal that really has none.", "With a U, an order of the d orbitals can distort a crystal far more than it really does."], "caution": "Some of these results are doubtful; see the notes after them.", "structure": {"cell": {"a": 6.547, "b": 3.053, "c": 5.258, "beta": 106.36}, "sites": [["V", "2a", 0, 0.2474, 0], ["Mo", "2a", 0.4992, 0.2992, 0.5022], ["O", "2a", 0.162, 0.2367, 0.3845], ["O", "2a", 0.837, 0.2738, 0.6134]], "relaxed_in": "r²SCAN+U (U = 1 eV on V and 2.7 eV on Mo)", "starting_structure": "a calculated one from the Alexandria database"}, "values": {"energy_to_exchange_two_nearby_atoms_eV": 1.15}, "ground_state": {"method": "r²SCAN+U", "program": "our DFT code", "energy_above_hull_meV_per_atom": 243, "magnetic_order": "antiferromagnetic"}, "notes_on_the_results": {"notes": ["The cheapest pair is Mo–V (3.58 Å), whose exchange takes 1.15 eV.", "The mean distance to the atoms that were nearest to each site goes from 2.13 to 1.90 Å with V on Mo's site (2 O) and from 2.03 to 2.12 Å with Mo on V's site (6 O).", "The exchanged atoms' moments: V +1.4 μB, against −1.5 on its own site; Mo +1.7 μB, against +2.0 on its own site. Each is counted in a sphere whose size follows the atom's shortest bond, so part of a change can come from that. It has a net moment of 2.87 μB. This cell's electrons don't divide between the spins in whole numbers, as a lone defect's would, so its moment is unsure. The crystal's gap in r²SCAN+U is 0.19 eV, and the swap leaves 1.0 electrons in the conduction band or near it. Electrons or holes crowd the band of so small a cell, and an estimate of that, 0.17 eV, has been taken off the energy. Even so, the swap's energy can lie 0.5 eV from a lone one's.", "With a U, electrons can settle in several states. Those beside the swap weren't fully searched, and no start moved an electron between atoms, so a lower state may have been missed.", "A learned potential (PET-OMat) gave DFT its first guesses, and found no other low minimum by pushing the atoms around this pair, leaving aside any in which it goes back. Also relaxed: Mo–V (3.56 Å), 0.08 eV higher, but 0.10 eV lower without our estimates for crowded bands; another Mo–V (3.58 Å), 0.10 eV higher, but 0.07 eV lower without our estimates for crowded bands; Mo–V (3.67 Å), 0.12 eV higher, but 0.05 eV lower without our estimates for crowded bands; Mo–V (3.55 Å), 0.22 eV higher; Mo–V (3.68 Å), 0.23 eV higher.", "The remaining notes are on the crystal's structure and ground state.", "The crystal's relaxation began in space group R-3m with 4 atoms in the primitive cell, and didn't keep that symmetry.", "The lowest calculated mixture of competing phases rests on the fitted energy of Mo, with which that metal's compounds are usually off by 0.1 eV for each of its atoms, and seldom by over 0.3. Alloys and other metal-rich compounds of Mo are left out in r²SCAN+U, and one of them might lower the mixture.", "A U works against bonds between atoms of Mo or W, and favours moments in their place: in our tests with r²SCAN, it removed the pairs of MoO₂'s measured structure, and took the real La₂Mo₂O₇ from 9 to 67 meV per atom above the hull. Here such atoms have moments and lie near enough to bond, so those moments, the structure and any gap may be false, and the crystal may seem more stable than it is."]}, "run_times": {"this_property": ["The learned potential PET-OMat, relaxations of a supercell with an antisite pair (96 atoms, 6 defect positions): 41 s on 16 vCPUs (AMD EPYC).", "Our DFT code, r²SCAN+U relaxation in a fixed cell, 10 runs (96 atoms, 12 k-points, spin-polarised): from 7.3 min (6 steps) to 31 min (9 steps) on 16 vCPUs, summing to 3.2 h.", "Our DFT code, r²SCAN+U single point, 21 runs (spin-polarised): from 28 s (16 atoms, 216 k-points) to 18 min (96 atoms, 36 k-points) on 16 vCPUs, summing to 2.8 h.", "Our DFT code, r²SCAN+U single point (16 atoms, 72 k-points, spin-polarised): 53 s on 4 vCPUs (Intel Xeon).", "Together these used 96 vCPU-hours.", "Its runs, timed or not, include those on the perfect crystal."]}}